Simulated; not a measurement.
{"formula": "Ba2Ge3", "space_group": "Imm2", "property": "orbital make-up of the electronic states", "method": {"name": "r²SCAN, with Löwdin's projections of the states", "program": "our DFT code", "known_error": "In our tests on 61 crystals, our DFT code and VASP agreed within 0.05 eV on a centre and 1 point on a share nine times in ten, but another choice of orbitals often changes a share by 10 to 60% of itself, and typically moves a centre by 0.1 eV, or by 0.3 for an early metal's d and 0.7 for a metal's p."}, "notes": ["Our DFT code projects the states on free atoms' orbitals, made orthogonal by Löwdin's method, and our own script averages over energy, so counts and shares are approximate.", "A shell's centre is the mean energy of the middle 80% of its filled states, over all its element's atoms, and its marks are the means around their 10% and 90% points. Its count includes its share of the bonds, so a formally empty shell has one too.", "Energies are from the Fermi level, and states are counted down to −17 eV. A shell may have gaps between its marks, so its centre is a mean and needn't be a level. Weight in a distant band can pull a mark far out, and the centre too.", "Densities of states are of both spins, and are converged to about 5%, except beside narrow peaks and in dips. Those at the Fermi level are averaged over about 0.1 eV, so beside a steep edge they take in its tail.", "The rest of the states lies in shells that aren't named, such as most elements' outer s, or in no orbital, as between the atoms. Most metals' empty p shells aren't projected on, so their neighbours' counts and shares take in part of that weight.", "The empty d shell of Ba is projected on for the shares, and not for the counts.", "The d shell of Ba is wide enough to take in part of the neighbours' states, so its weight at the Fermi level can be too high.", "These states are calculated without spin–orbit coupling, which would split Ba 5p."], "values": {"filled_shells": {"Ba 5p": {"electrons_per_atom": 6.0, "centre_eV": -14.03, "lower_mark_eV": -14.3, "upper_mark_eV": -13.6}, "Ge 4s": {"electrons_per_atom": 1.5, "centre_eV": -8.35, "lower_mark_eV": -11.0, "upper_mark_eV": -4.7}, "Ge 4p": {"electrons_per_atom": 3.3, "centre_eV": -2.43, "lower_mark_eV": -7.7, "upper_mark_eV": -0.7}}, "states_at_the_fermi_level_per_eV_per_atom": 0.45, "mean_states_per_eV_per_atom_in_ranges_from_the_fermi_level": {"−1.5 to 0 eV": 0.55, "−0.3 to 0 eV": 0.44, "0 to 0.3 eV": 0.6, "0 to 1.5 eV": 0.56}, "shares_at_the_fermi_level_percent": {"Ge 4p": 56, "Ba 5d": 37, "Ge 4s": 2, "the rest": 4}, "states_at_the_fermi_level_per_eV_per_atom_of_its_element": {"Ba 5d": 0.42, "Ge 4s": 0.016, "Ge 4p": 0.42}}, "structure": {"cell": {"a": 4.11, "b": 9.523, "c": 8.197}, "sites": [["Ba", "4d", 0, 0.2337, 0], ["Ge", "2a", 0, 0, 0.3345], ["Ge", "2a", 0, 0, 0.6336], ["Ge", "2b", 0, 0.5, 0.3051]], "relaxed_in": "r²SCAN", "starting_structure": "a calculated one from the Materials Project"}, "ground_state": {"method": "r²SCAN", "program": "our DFT code", "energy_above_hull_meV_per_atom": 105, "magnetic_order": "none"}, "notes_on_the_results": {"notes": ["Within 1.5 eV of the Fermi level the density of states, per eV and atom and averaged over about 0.1 eV, is highest (1.49) at −1.20 eV. It stays above half of that from −1.38 to −1.02 eV. Within 1.5 eV of the Fermi level it is lowest (0.16) at −0.65 eV.", "The remaining notes are on the crystal's structure and ground state.", "Another structure of this formula, one from Alexandria in space group Cmcm, lies 42 meV per atom below the crystal."]}, "run_times": {"this_property": ["Our DFT code, r²SCAN single point with density of states, 2 runs (5 atoms, 10×10×10 k-mesh, 18×18×18 k-mesh for the density of states): 79 to 94 s each on 16 vCPUs (Intel Xeon).", "Of these, the runs added for the analysis of the shells (methods run: r²SCAN) used 21 vCPU-minutes.", "Of these, the runs added for the analysis of the Fermi level (methods run: r²SCAN) used 25 vCPU-minutes.", "A calculation may also rest on runs that weren't added for it."]}}